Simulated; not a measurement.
{"formula": "HfNiAu", "space_group": "I4mm", "property": "phonon-limited electrical resistivity", "method": {"name": "Harmonic phonons and their coupling to the electrons by linear response in PBEsol, with spin–orbit coupling, and then the Boltzmann equation, whose result our own script scales to the converged plasma energy", "program": "dft", "known_error": "In our tests on 16 heavy metals it gave 0.6 to 1.3 times the measured resistivities, and typically 0.85 times."}, "notes": ["Its metals are perfectly ordered here, and a real alloy of them may not be. The resistivity is the ordered model's. Scattering by disorder is left out, and can far outweigh the phonons', so the disordered alloy's may be many times higher.", "The mesh of phonons stands for a supercell 13 Å wide. The electrons' smearing of 0.4 eV, with which the phonons were calculated, can hide a weak charge-density wave. For the sums over the Fermi surface, the phonons and their coupling were interpolated onto a much denser mesh.", "The resistivity that is given without an axis is the inverse of the conductivity's mean over directions, the mean free path is a mean too, and the plasma energy a root mean square.", "In our tests on 19 superconductors, which were without spin–orbit coupling, λ in PBEsol missed the value inferred from experiment by a factor of 1.4 on average.", "It's in PBEsol since we don't run r²SCAN's linear response with spin–orbit coupling."], "caution": "Some of these results are doubtful; see the notes after them.", "structure": {"cell": {"a": 3.367, "c": 8.545}, "sites": [["Hf", "2a", 0, 0, 0], ["Ni", "2a", 0, 0, 0.3507], ["Au", "2a", 0, 0, 0.6782]], "relaxed_in": "r²SCAN", "starting_structure": "a calculated one, made by putting other elements into a structure from the Materials Project or the Crystallography Open Database and relaxing it with the learned potential PET-OMat"}, "values": {"resistivity_300K_microohm_cm": 14, "resistivity_by_axis_300K_microohm_cm": {"a": 13, "c": 19}, "resistivity_rise_300K_percent_per_K": 0.35, "resistivity_77K_microohm_cm": 2.6, "resistivity_of_8nm_wire_along_best_of_three_axes_300K_microohm_cm": 25, "current_weighted_mean_free_path_300K_nm": 11, "drude_lifetime_300K_fs": 18, "electronic_thermal_conductivity_by_wiedemann_franz_300K_W_per_m_K": 51, "plasma_energy_eV": 4.3, "plasma_energy_by_axis_eV": {"a": 4.6, "c": 3.5}, "root_mean_square_fermi_speed_1e6_m_per_s": 0.54, "states_of_both_spins_at_fermi_level_per_eV_per_atom": 0.38, "electron_phonon_coupling_lambda": 0.22, "transport_electron_phonon_coupling": 0.24, "phonon_energy_below_which_half_of_the_transport_coupling_lies_meV": 15, "phonon_energy_below_which_half_of_the_resistivity_at_77K_lies_meV": 14}, "ground_state": {"method": "r²SCAN", "program": "dft", "energy_above_hull_meV_per_atom": 16, "magnetic_order": "none"}, "notes_on_the_results": {"notes": ["The values aren't for the structure given, but for the one to which it relaxes again in PBEsol without spin–orbit coupling, where its volume is 1.7% smaller.", "The density of states is averaged over much less than 0.1 eV, and a mean over that range differs from it.", "In μΩ cm, the resistivity is 1207 times the transport coupling, λ_tr, over the square of the plasma energy in eV, times 0.97 for how fully 300 K excites the phonons, and times 0.97 for the rest: the current favours the states that scatter least, and the bands change within kT of the Fermi level. The rise with temperature and the value at 77 K are by Ziman's formula, which at 77 K lay 10 to 80% above the full Boltzmann equation in our tests.", "The wire is a square one along a, the best of three directions at right angles, whose walls scatter every electron diffusely. Wires in other directions may differ: in our two tests on cubic metals, they gave up to 7% more in NiAl, and about twice as much in ReO₃.", "The mean free path isn't scaled to the converged plasma energy, and its convergence with the mesh for the Fermi surface wasn't checked. With an eighth of the points on the mesh for the Fermi surface, the resistivity comes out within 1%, and the wire's differs by under 1%. The full mesh's density of states is within 3% of the converged one. The phonons' own mesh wasn't refined. At q = (0.5, 0, 0.5) in the reciprocal axes of the cell that is given, where a distortion would double the primitive cell, the phonons are merely interpolated, so an instability there could be missed."]}, "run_times": {"this_property": ["PBEsol single point (3 atoms, 200 k-points): 6 s on 4 vCPUs (Intel Xeon).", "PBEsol relaxation, 2 runs (3 atoms): 15 s (864 k-points, 6 steps) and 44 s (4,608 k-points, 5 steps) on 4 vCPUs (Intel Xeon).", "PBEsol+SOC DFPT electron–phonon coupling with its ground state, Boltzmann resistivity and Eliashberg equations (3 atoms, 864 k-points, 32-point q-mesh, 16,384-point fine k- and q-mesh): 84 min on 60 vCPUs (Intel Xeon).", "Together these used 84 vCPU-hours."]}}